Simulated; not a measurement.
{"reaction": "[TiO₂Cl(OH)]²⁻ + Cl⁻ + H₂O + H⁺ ⇌ [TiOCl₂(OH)₂(H₂O)]²⁻", "what": "Exchange of hydroxide, oxide or water for Cl⁻, and a proton, to give Ti(IV) with 2 × chloride, at a net charge of −2", "ligand": {"name": "chloride", "as_a_neutral_molecule": "HCl", "SMILES_without_its_movable_protons,_and_with_its_donors_numbered": "[Cl-:1]"}, "about": "An equilibrium in water at 25 °C and infinite dilution, of the sort that decides what wet etches, cleans and polishes dissolve and keep in solution. A complex here has one central atom, and is given in its lowest form found, with whatever number of bound waters that has. Ions and ligands are crossed to fill series, so many of these species would really precipitate, polymerise or react further, or form too slowly to be seen, and none of that is considered.", "series": ["Exchange of hydroxide, oxide or water for Cl⁻, and a proton, to give M(IV) with 2 × chloride, at a net charge of −2", "Exchange of hydroxide, oxide or water for L, with a charge of −1, and a proton, to give Ti(IV) with 2 × L, at a net charge of −2", "Exchange of hydroxide, oxide or water for Cl⁻, and a proton, to give Ti(IV) with n × chloride, at a net charge of −2", "Exchange of hydroxide, oxide or water for Cl⁻, and a proton, to give Ti(IV) with 2 × chloride, at a net charge of q"], "method": {"solvent": "There are two models of the water, both inside a continuum. The fuller one gives each solute 12 explicit outer waters, beyond any that are bound to its centre. The other has no outer waters. The continuum has no hydrogen bonds, and hydrates small or highly charged ions too weakly, so without outer waters a reaction that neutralises charge is often too favourable by many powers of ten.", "structures": "The learned potential OrbMol-v2, with a cheap continuum and corrections from DFT, searched the number of bound waters, the donors, the protons' places, the shape and the conformation. The lowest forms were then relaxed in B3LYP-D4 by PySCF, in C-PCM water with SMD's radii, with def2-SVP on H to F, def2-TZVP on heavier atoms (less the main groups' f functions), and diffuse functions on N, chalcogens and halogens. They were ranked by their free energy in ωB97M-V, the main method, less 8 kJ/mol for each bound water, which is our estimate of its gain from outer waters. The lowest was given outer waters, as were any close second and any likely form with one or two more bound waters, which may last only among outer ones. The lowest of those was then taken, by that method and the potential's vibrations, or by DFT's own where those were in doubt. It's used in every method. The model with no outer waters uses the form from which that cluster was begun, which needn't be its own lowest. Except under its clusters, a species is described below as it is with no outer waters.", "outer_waters": "The learned potential searched about 250 arrangements of the outer waters on that form, and B3LYP-D4 relaxed the whole of the likeliest cluster in which the solute keeps its protons and ligands. Its vibrations are from one-sided differences of DFT's forces, less the potential's estimate of their anharmonic error. A solute X has the chemical potential of X(H₂O)₁₂, less that of (H₂O)₁₂ at a twelfth of the liquid's concentration. One minimum so stands for the liquid's many arrangements. Bound waters may come off as it relaxes, which leaves more than 12 outer ones, and those further ones are subtracted at water's own chemical potential. The solute's conformation isn't searched again among the waters, so it may keep an inner hydrogen bond that they would really open. A free ligand, or an ion with only water's ligands, usually has the mean of two or three independent searches. Any CCSD(T) value with outer waters is ωB97M-V's, plus what CCSD(T) changes in the reaction without them, in which each proton is for this counted as H₃O⁺ less H₂O. There is none if a species has another form among the waters.", "free_energies": "All methods share the terms for nuclear motion: a rigid rotor with B3LYP-D4's unscaled harmonic vibrations, from differences of its forces, with Grimme's free-rotor entropy for modes under about 100 cm⁻¹. Small imaginary wavenumbers, which waters' nearly free turns often give, count as real. The terms include the spin's multiplicity and the symmetry number, which for a complex and its clusters is that of its donors on the nearest ideal polyhedron, halved if it's chiral and its ligand isn't. A linear complex has the whole molecule's, if that is larger. Other forms, conformers and orbital degeneracy aren't counted. Solutes are at 1 mol/L, and water is the pure liquid.", "stand_ins": "So it searched again, with a closed-shell element standing in for the centre, for the forms and outer waters of [TiO₂Cl(OH)]²⁻, and for the forms and outer waters of [TiOCl₂(OH)₂]²⁻. DFT relaxed both results with the real element, and the second was taken if it was clearly lower or a new form.", "energies": "Final energies are single points by PySCF, in the def2-TZVPD basis with density fitting, in SMD's continuum of water at 25 °C, with SMD18's radii for Br and I and at least 2 Å for each metal. Elements past Kr have def2's scalar-relativistic core potentials, and there is no other relativity, no spin–orbit coupling and no counterpoise correction. The second continuum is C-PCM, with 1.2 times the van der Waals radii (1.32 Å for H, and at least 2.4 Å for metals) and no surface tensions. The values in a vacuum are on the same structures. There most ions with two or more negative charges don't bind their last electrons, which only the basis holds in. CCSD(T) is a composite estimate of its basis limit in a vacuum, with ωB97M-V's solvation energy added: Hartree–Fock in quadruple zeta, MP2's correlation extrapolated from triple and quadruple zeta (both by PySCF), and Psi4's DLPNO-CCSD(T) less its local MP2 in triple zeta, with its normal cut-offs, but for a tight one on pairs and looser ones on triples. The bases are jun-cc-pV(n+d)Z for H, B to F and Al to Cl, cc-pwCVnZ for the d block, and aug-cc-pwCVnZ less its highest diffuse shell for the heavier p block, with core potentials from Cu on. The d block's outer cores and the heavier p block's d shells are correlated, and other cores are frozen. On 14 small reactions of ours, the local approximation was 0.014 eV (0.6% of their mean size) from canonical CCSD(T) on average, and at most 0.04 eV (3%), and bound every complex a little too weakly. The local approximation can err more for a metal's oxo ions than for other species. On seven such reactions it was within 0.04 eV of canonical CCSD(T) for four, and off by 1.0, 2.2 and 2.3 powers of ten for the rest, the last being for HMnO₄'s pKa with no outer waters, which it puts at −2.0 against the canonical −4.3 (about 50% off).", "water": "With outer waters, a water molecule's chemical potential is the step from (H₂O)₁₂ to (H₂O)₁₃, by the means of about 16 searches of each. Without them, it's that of one molecule in the continuum, at 55.34 mol/L.", "protons": "With outer waters, the proton's chemical potential is calculated, as the step from (H₂O)₁₂ to H⁺(H₂O)₁₂. Without them it isn't calculated: its hydration free energy is −1112.5 kJ/mol, which Tissandier and colleagues derived from measurements (as given by Kelly, Cramer and Truhlar, J. Phys. Chem. B 111, 408).", "properties": "Charges, spins and Wiberg's bond orders are of ωB97M-V's orbitals in SMD, in intrinsic atomic orbitals that are built on the free atoms' Hartree–Fock orbitals. The frontier levels are that calculation's too, where the lowest empty one is often a diffuse state, and the dipole is about the centre of mass.", "tests": "Of 464 species that were searched again with twice the starts, 13 came out over 14 kJ/mol lower with outer waters, which is 2.5 powers of ten in a constant, and 13 as much higher. The largest fall was 25 kJ/mol. Of 925 searches of outer waters on ions that had several, 1 ended over 25 kJ/mol above their middle one, or the lower of two. Such a stray is left out, but wouldn't be noticed in a complex with a ligand, which nearly always has only one. In 189 reactions with no outer waters, ωB97M-V/def2-QZVPPD was 2.9 kJ/mol from the main method on average (4.2% of their free energies' mean size). In 189 reactions with no outer waters, ωB97M-V by Psi4 was 0.9 kJ/mol from the main method on average (1.3% of their free energies' mean size).", "runs": "The runs below include those on rival forms, whose warnings needn't apply to the forms that are used."}, "doubts": ["Some of these results are doubtful; see the notes after them."], "results": [{"model": "with 12 outer waters", "equation": "[TiO₂Cl(OH)]²⁻ + Cl⁻ + H₂O + H⁺ ⇌ [TiOCl₂(OH)₂(H₂O)]²⁻", "known_error": "We found too few measured constants of this sort to check it. As a rough guide, this is the check of our binding constants. Against 553 binding constants that were measured, or follow from measured constants, ωB97M-V's values with 12 outer waters were 2.5 powers of ten off on average (50% of their mean size), with a mean error of +1.8.", "scatter": "Independent searches of one solute's outer waters scatter by about 6 kJ/mol, which here is a standard deviation of about 1.5 in the value.", "log₁₀ K of exchange": {"ωB97M-V": 8.1, "PBE0-D3(BJ)": 2.8, "r²SCAN-D4": 3.7}, "agreement": "The 3 methods agree in sign, and span 5.3, or 65% of ωB97M-V's value. They share the structures and the model of the water, whose errors aren't in that spread."}, {"model": "with no outer waters", "equation": "[TiO₂Cl(OH)]²⁻ + Cl⁻ + H⁺ ⇌ [TiOCl₂(OH)₂]²⁻", "known_error": "We found too few measured constants of this sort to check it. As a rough guide, this is the check of our binding constants. Against 553 binding constants that were measured, or follow from measured constants, ωB97M-V's values with no outer waters were 9.3 powers of ten off on average (185% of their mean size), with a mean error of +9.3.", "log₁₀ K of exchange": {"ωB97M-V": 16.1, "PBE0-D3(BJ)": 18.2, "r²SCAN-D4": 17.5, "LC-ωPBE-D3(BJ)": 18.6, "CCSD(T)": 19.0}, "agreement": "The 5 methods agree in sign, and span 2.9, or 18% of ωB97M-V's value. They share the structures and the model of the water, whose errors aren't in that spread.", "in_another_continuum": {"ωB97M-V in C-PCM": 17.8}}], "free_energy's_parts_kJ_per_mol": {"ωB97M-V energy in a vacuum": -1653.4, "ωB97M-V SMD solvation": 378.0, "the protons' cited hydration": 1112.5, "B3LYP-D4 nuclear motion, with spin and symmetry": 71.0, "total with no outer waters": -91.8, "ωB97M-V change to the model with outer waters": 45.7, "total with 12 outer waters": -46.2}, "species": [{"species": "[TiO₂Cl(OH)]²⁻", "spin": "singlet", "coordination_number": 4, "shape": "tetrahedral", "bonds_to_the_centre": [{"donor": "Cl", "B3LYP-D4_lengths_Å": [2.389], "ωB97M-V_bond_orders": [0.58]}, {"donor": "O", "B3LYP-D4_lengths_Å": [1.726, 1.728], "ωB97M-V_bond_orders": [1.48, 1.48]}, {"donor": "OH", "B3LYP-D4_lengths_Å": [1.921], "ωB97M-V_bond_orders": [0.69]}], "ωB97M-V_charges_e": {"Ti": 1.21, "Cl": -0.63, "OH": -0.56, "O, on average": -1.01}, "most_positive_proton": {"on": "O", "ωB97M-V_charge_e": 0.384, "B3LYP-D4_bond_length_Å": 0.968}, "ωB97M-V_levels_eV": {"highest filled": -9.073, "lowest empty": 0.829}, "ωB97M-V_dipole_D": 6.6, "ωB97M-V_SMD_solvation_energy_kJ_per_mol": -917.9, "CCSD_T1_diagnostic": 0.0272, "B3LYP-D4_zero_point_energy_kJ_per_mol": 48.6, "symmetry_number": 1, "searched": {"relaxations by the learned potential": 396, "constitutions ranked by DFT": 19, "forms that DFT began to relax": 14}, "its_clusters_with_outer_waters": [{"hydrogen_bonds_given_to_the_outer_waters": 1, "hydrogen_bonds_taken_from_them": 7, "ωB97M-V_charge_on_them_e": -0.56, "B3LYP-D4_bonds_to_the_centre_Å": {"Cl": [2.348], "O": [1.739, 1.748], "OH": [1.875]}, "ωB97M-V_chemical_potential_less_that_with_no_outer_waters_kJ_per_mol": -45.6}]}, {"species": "Cl⁻", "spin": "singlet", "ωB97M-V_most_negative_donor's_charge_e": -1.0, "ωB97M-V_levels_eV": {"highest filled": -8.9, "lowest empty": 2.17}, "ωB97M-V_dipole_D": 0.0, "ωB97M-V_SMD_solvation_energy_kJ_per_mol": -269.7, "CCSD_T1_diagnostic": 0.0066, "B3LYP-D4_zero_point_energy_kJ_per_mol": 0.0, "symmetry_number": 1, "its_clusters_with_outer_waters": [{"hydrogen_bonds_given_to_the_outer_waters": 0, "hydrogen_bonds_taken_from_them": 4, "ωB97M-V_charge_on_them_e": -0.25, "ωB97M-V_chemical_potential_less_that_with_no_outer_waters_kJ_per_mol": -32.2}, {"hydrogen_bonds_given_to_the_outer_waters": 0, "hydrogen_bonds_taken_from_them": 4, "ωB97M-V_charge_on_them_e": -0.27, "ωB97M-V_chemical_potential_less_that_with_no_outer_waters_kJ_per_mol": -30.5}, {"hydrogen_bonds_given_to_the_outer_waters": 0, "hydrogen_bonds_taken_from_them": 4, "ωB97M-V_charge_on_them_e": -0.26, "ωB97M-V_chemical_potential_less_that_with_no_outer_waters_kJ_per_mol": -31.9}]}, {"species": "[TiOCl₂(OH)₂]²⁻", "spin": "singlet", "coordination_number": 5, "shape": "distorted trigonal bipyramidal", "opposite_each_other": ["Cl and Cl"], "bonds_to_the_centre": [{"donor": "Cl", "B3LYP-D4_lengths_Å": [2.433, 2.557], "ωB97M-V_bond_orders": [0.56, 0.43]}, {"donor": "O", "B3LYP-D4_lengths_Å": [1.674], "ωB97M-V_bond_orders": [1.74]}, {"donor": "OH", "B3LYP-D4_lengths_Å": [1.929, 1.929], "ωB97M-V_bond_orders": [0.68, 0.68]}], "ωB97M-V_charges_e": {"Ti": 1.28, "Cl, on average": -0.66, "OH, on average": -0.57, "O": -0.81}, "most_positive_proton": {"on": "O", "ωB97M-V_charge_e": 0.378, "B3LYP-D4_bond_length_Å": 0.968}, "ωB97M-V_levels_eV": {"highest filled": -9.515, "lowest empty": 0.767}, "ωB97M-V_dipole_D": 3.54, "ωB97M-V_SMD_solvation_energy_kJ_per_mol": -809.6, "CCSD_T1_diagnostic": 0.0243, "B3LYP-D4_zero_point_energy_kJ_per_mol": 77.3, "symmetry_number": 2, "searched": {"relaxations by the learned potential": 396, "constitutions ranked by DFT": 22, "forms that DFT began to relax": 13}, "B3LYP-D4_harmonic_wavenumbers_cm⁻¹": "75 124 142 179 196 208 230 238 244 260 273 520 530 598 600 901 3801 3802", "B3LYP-D4_atoms_Å": "Ti 0.000 0.000 0.000; Cl -0.464 2.388 -0.025; Cl -0.101 -2.508 -0.487; O 0.603 0.109 -1.829; O 1.270 -0.057 1.090; O -1.708 -0.313 0.840; H 0.770 -0.750 -2.244; H -1.950 -1.248 0.910", "forms_compared_with_outer_waters": {"about": "Each is from its own search, and as DFT left it. Their free energies are by ωB97M-V and the learned potential's vibrations, and are unsure by about 10 kJ/mol. ", "forms": [{"form": "[TiOCl₂(OH)₂(H₂O)]²⁻", "spin": "singlet", "shape": "octahedral", "donors": {"Cl": 2, "OH": 2, "O": 1, "H₂O": 1}, "free_energy_kJ_per_mol": 0}, {"form": "[TiOCl₂(OH)₂]²⁻", "spin": "singlet", "shape": "trigonal bipyramidal", "donors": {"Cl": 2, "OH": 2, "O": 1}, "free_energy_kJ_per_mol": 8}]}, "its_clusters_with_outer_waters": [{"its_form_in_this_cluster": {"form": "[TiOCl₂(OH)₂(H₂O)]²⁻", "spin": "singlet", "shape": "octahedral", "donors": {"Cl": 2, "OH": 2, "O": 1, "H₂O": 1}}, "hydrogen_bonds_given_to_the_outer_waters": 3, "hydrogen_bonds_taken_from_them": 9, "ωB97M-V_charge_on_them_e": -0.36, "B3LYP-D4_bonds_to_the_centre_Å": {"Cl": [2.641, 3.18], "O": [1.687], "OH": [1.866, 1.918], "H₂O": [2.117]}, "ωB97M-V_chemical_potential_less_that_with_no_outer_waters_kJ_per_mol": -24.4}], "the_first_cluster's_B3LYP-D4_atoms_Å": "Ti 0.000 0.000 0.000; Cl 1.359 -1.471 -1.722; Cl 2.543 0.079 1.909; O 0.840 1.470 -0.785; O -1.480 -0.056 -0.806; O -0.583 0.805 1.641; O -0.035 -1.860 1.009; H 1.807 1.611 -0.738; H 0.156 0.869 2.270; H 0.766 -2.423 1.177; H -0.737 -2.499 0.697; O 3.919 -2.114 0.156; H 3.327 -1.984 -0.611; H 3.632 -1.394 0.765; O -4.017 0.718 -0.069; H -3.102 0.516 -0.379; H -4.575 0.068 -0.552; O -2.790 -2.159 -1.876; H -2.276 -2.313 -2.697; H -2.336 -1.373 -1.473; O -3.027 -0.142 2.401; H -2.100 0.158 2.213; H -3.519 0.151 1.599; O -1.693 0.702 -3.490; H -1.618 0.533 -2.525; H -1.462 -0.163 -3.877; O -3.467 -2.822 2.343; H -3.183 -3.191 3.193; H -3.262 -1.850 2.400; O 0.504 -4.536 -0.958; H -0.361 -4.391 -0.523; H 0.737 -3.650 -1.302; O -1.905 -3.617 0.251; H -2.310 -3.185 -0.540; H -2.515 -3.424 1.007; O 3.668 1.779 -0.441; H 4.124 1.169 -1.041; H 3.474 1.238 0.361; O -5.354 -1.284 -1.551; H -5.722 -0.926 -2.373; H -4.473 -1.657 -1.804; O 1.934 -3.723 1.342; H 2.732 -3.288 0.965; H 1.537 -4.200 0.580; O -0.903 -2.059 -3.933; H -0.127 -1.967 -3.341; H -0.626 -2.670 -4.632"}], "notes_on_the_results": {"doubts": ["[TiOCl₂(OH)₂]²⁻: Other clusters with outer waters were dropped as DFT relaxed them (in 1 attempt, a ligand came off the centre), so any that lasted may be untypical."]}, "run_times": ["a search by a learned potential (OrbMol-v2, with a cheap continuum), with single points by B3LYP-D4 in C-PCM water in PySCF, 3 runs (3 to 14 atoms): 18 to 180 s each on 8 vCPUs (AMD EPYC).", "relaxation of the likeliest forms by B3LYP-D4 in C-PCM water, in PySCF, 6 runs (11 to 15 atoms): 47 to 373 s each on 8 vCPUs (AMD EPYC).", "a search by a learned potential (OrbMol-v2, with a cheap continuum), with single points and forces by B3LYP-D4 in C-PCM water in PySCF, 2 runs (14 to 15 atoms): 105 to 176 s each on 8 vCPUs (AMD EPYC).", "a search by a learned potential (OrbMol-v2, with a cheap continuum and a closed-shell stand-in for the centre), with single points and forces by B3LYP-D4 in C-PCM water in PySCF, 2 runs (14 to 15 atoms): 143 to 208 s each on 8 vCPUs (AMD EPYC).", "relaxation of the likeliest forms by B3LYP-D4 in C-PCM water, in PySCF (3 atoms): 17 s on 4 vCPUs (AMD EPYC).", "vibrations by B3LYP-D4 in C-PCM water, in PySCF, 3 runs (3 to 8 atoms): 5 to 163 s each on 4 vCPUs (AMD EPYC).", "def2-TZVPD single points in PySCF, in four functionals in SMD water, and in ωB97M-V also in C-PCM and a vacuum, 5 runs (1 to 8 atoms): 9 to 158 s each on 4 vCPUs (AMD EPYC).", "a search for forms with more bound waters by a learned potential (OrbMol-v2, with a cheap continuum), with single points by B3LYP-D4 in C-PCM water in PySCF, 2 runs (12 to 14 atoms): 39 to 62 s each on 8 vCPUs (AMD EPYC).", "a search of outer waters by a learned potential (OrbMol-v2, with a cheap continuum), 6 runs (37 to 47 atoms): 395 to 877 s each on 32 vCPUs (AMD EPYC, Intel Xeon).", "relaxation with outer waters by B3LYP-D4 in C-PCM water, in PySCF, 9 runs (37 to 47 atoms): 310 to 1,723 s each on 16 vCPUs (AMD EPYC, Intel Xeon).", "a search of outer waters by a learned potential (OrbMol-v2, with a cheap continuum), with a closed-shell stand-in for the centre, 3 runs (42 to 47 atoms): 700 to 1,240 s each on 32 vCPUs (AMD EPYC).", "vibrations with outer waters by B3LYP-D4 in C-PCM water, in PySCF, 6 runs (37 to 47 atoms): 642 to 2,288 s each on 32 vCPUs (AMD EPYC, Intel Xeon).", "def2-TZVPD single points in PySCF, in three functionals in SMD water, 3 runs (42 to 47 atoms): 666 to 1,213 s each on 16 vCPUs (AMD EPYC).", "single point by B3LYP-D4 in C-PCM water, in PySCF (1 atoms): 11 s on 4 vCPUs (AMD EPYC).", "def2-TZVPD single points in PySCF, in three functionals in SMD water, 3 runs (37 atoms): 535 to 639 s each on 8 vCPUs (AMD EPYC, Intel Xeon)."]}